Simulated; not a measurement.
{"formula": "Ru2PdZn9", "space_group": "P4/mmm", "property": "Bader charges", "method": {"name": "r²SCAN, with Bader's analysis of the density", "program": "our DFT code", "known_error": "In our tests on over 100 crystals, our DFT code's and VASP's mean charges of an element differed by 0.01 e in the median, and by about 0.3 e at most, in perchlorates, where our DFT code's match a calculation with all the electrons."}, "notes": ["A Bader charge is not an oxidation state: in a salt it's usually smaller, and in an alloy it also counts how the atoms share the space.", "Our own script averages the atoms' charges, and gives any maximum of the density on a bond between two like atoms of a non-metal or metalloid to those atoms.", "Electrons between the atoms, as in an electride, count as an atom's unless the density has a maximum there."], "values": {"mean_charges_e": {"Ru": -0.53, "Pd": -0.59, "Zn": 0.18}, "mean_basin_volumes_Å3": {"Ru": 17.2, "Pd": 17.3, "Zn": 12.3}}, "structure": {"cell": {"a": 3.762, "c": 11.487}, "sites": [["Ru", "2g", 0, 0, 0.339], ["Pd", "1a", 0, 0, 0], ["Zn", "1c", 0.5, 0.5, 0], ["Zn", "2e", 0, 0.5, 0.5], ["Zn", "2h", 0.5, 0.5, 0.3316], ["Zn", "4i", 0, 0.5, 0.1705]], "relaxed_in": "r²SCAN", "starting_structure": "a calculated one from the Alexandria database"}, "ground_state": {"method": "r²SCAN", "program": "our DFT code", "energy_above_hull_meV_per_atom": 25, "magnetic_order": "none"}, "run_times": {"this_property": ["Our DFT code, r²SCAN single point with Bader charges (12 atoms, 588 k-points): 35 s on 4 vCPUs (AMD EPYC)."]}}